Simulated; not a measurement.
{"formula": "YbPO4", "space_group": "I4_1/amd", "property": "a calculation that gave no result", "of": "the electronic and static permittivities, Born charges and optical vibrations at Γ", "method": {"name": "the dielectric response, starting from the crystal as relaxed in r²SCANh", "program": "our DFT code", "in_general": "Perturbation theory gives the electronic permittivity and, except in most magnets, the Born charges. Where it can't take the ground state's functional, another stands in. Harmonic vibrations give the ions' part. Against measurements, r²SCAN's electronic permittivity was typically 5% off (HSE06's 2%), at worst 31% high or 66% low, and the top frequency 3%. Across 120 crystals, r²SCAN's static permittivity was typically 4% off below 20, and 21% above. Our DFT code gives the electrons' response and force constants. A repeat uses VASP. Our own scripts take slopes where runs give only forces or Berry phases, impose symmetry and sum rules, find the modes, and apply Gonze and Lee's formulas."}, "notes": ["Its times may leave out other runs that it had begun."], "structure": {"origin_choice": 2, "cell": {"a": 6.816, "c": 5.957}, "sites": [["Yb", "4a", 0, 0.75, 0.125], ["P", "4b", 0, 0.25, 0.375], ["O", "16h", 0, 0.0742, 0.2137]], "relaxed_in": "r²SCANh", "starting_structure": "a measured one from the Crystallography Open Database"}, "notes_on_the_results": {"notes": ["The electrons did not reach self-consistency."]}, "run_times": {"this_calculation": ["Our DFT code, r²SCAN relaxation, 2 runs (24 atoms, spin-polarised): 3.3 min (75 k-points, 11 steps) and 5.4 min (128 k-points, 7 steps) on 16 vCPUs (AMD EPYC).", "Our DFT code, r²SCAN single point, 2 runs (spin-polarised): 21 s (12 atoms, 256 k-points) and 2.2 min (24 atoms, 128 k-points) on 16 vCPUs.", "Our DFT code, r²SCAN single point with band energies, 2 runs (12 atoms, 256 k-points, spin-polarised): 18 s (bands at 42 k-points) and 23 s (bands at 222 k-points) on 16 vCPUs (AMD EPYC).", "Our DFT code, r²SCAN finite-difference Γ-point phonons with their ground state, with its SCF unconverged (12 atoms, 256 k-points, spin-polarised): 60 s on 16 vCPUs (AMD EPYC).", "Our DFT code, r²SCAN single point with Berry-phase polarisation, with its SCF unconverged, 8 runs (12 atoms, 7×7×7 k-mesh, spin-polarised): 77 s to 4.2 min each on 16 vCPUs, summing to 19 min.", "Our DFT code, r²SCAN single point with Berry-phase polarisation, 15 runs (12 atoms, 7×7×7 k-mesh, spin-polarised): 1.9 to 22 min each on 16 vCPUs, summing to 2.8 h.", "Together these used 53 vCPU-hours."]}}